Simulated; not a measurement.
{"formula": "Y3PdAg2In3", "space_group": "P-62m", "property": "Bader charges", "method": {"name": "r²SCAN, with Bader's analysis of the density", "program": "our DFT code", "known_error": "In our tests on over 100 crystals, our DFT code's and VASP's mean charges of an element differed by 0.01 e in the median, and by about 0.3 e at most, in perchlorates, where our DFT code's match a calculation with all the electrons."}, "notes": ["A Bader charge is not an oxidation state: in a salt it's usually smaller, and in an alloy it also counts how the atoms share the space.", "Our own script averages the atoms' charges, and gives any maximum of the density on a bond between two like atoms of a non-metal or metalloid to those atoms.", "Electrons between the atoms, as in an electride, count as an atom's unless the density has a maximum there."], "values": {"mean_charges_e": {"Y": 1.67, "Pd": -1.2, "Ag": -1.41, "In": -0.33}, "mean_basin_volumes_Å3": {"Y": 16.7, "Pd": 23.0, "Ag": 27.8, "In": 25.2}}, "structure": {"cell": {"a": 7.719, "c": 3.957}, "sites": [["Y", "3f", 0.4024, 0, 0], ["Pd", "1a", 0, 0, 0], ["Ag", "2d", "1/3", "2/3", 0.5], ["In", "3g", 0.7454, 0, 0.5]], "relaxed_in": "r²SCAN", "starting_structure": "a calculated one from the Open Quantum Materials Database"}, "ground_state": {"method": "r²SCAN", "program": "our DFT code", "energy_above_hull_meV_per_atom": 2, "magnetic_order": "none"}, "run_times": {"this_property": ["Our DFT code, r²SCAN single point with Bader charges (9 atoms, 588 k-points): 35 s on 4 vCPUs (AMD EPYC)."]}}